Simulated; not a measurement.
{"title": "A matched pair for the selective deposition of ZrO₂: Zr(NMe₂)₄, with no inhibitor, on Cu(111) and on HfO₂", "precursor": "Zr(NMe₂)₄ [tetrakis(dimethylamido)zirconium]", "series": ["Selective deposition: each precursor, with no inhibitor, on two surfaces. The first is bare Cu(111), and the second is amorphous HfO₂ with 6.7 OH per nm²", "Selective deposition: Zr(NMe₂)₄ [tetrakis(dimethylamido)zirconium], with no inhibitor, on two surfaces. The first is bare Cu(111), and the second is each member in turn"], "method": "Plane-wave PAW DFT, on periodic slabs. Learned potentials quenched any glass and proposed the poses and paths, and r²SCAN+rVV10 refined the lowest, so it gives the structures, bond lengths and charges. The other functionals' energies are single points on those structures, with hybrids only where the slab has a gap. A lower pose or path may exist, and only a few sorts of first reaction were searched.", "known_errors": "Such calculations failed our test of whether they predict a measured selectivity. A kinetic rule, which we fixed beforehand, turned their energies into a call of growth on one surface, on the other, or with no selectivity. It was right for 22 of 50 published cases (44%), where always saying “no selectivity” is right for 25. Of the 25 selective cases it got 6 and had 3 backwards, and it called 9 of the other 25 selective. Where all the functionals agreed it was right for 19 of 38. On 24 further cases it got 11, as does that same guess. This tests the slabs, the energies and that rule together, and says nothing of any one energy's accuracy. The simpler comparisons of rates that are given here weren't tested themselves, and neither they nor the methods' agreement should be read as a forecast of whether or where a film grows. Each surface is one small, ideal patch, which is taken to stay as it is. A rate is that of the most reactive site that was found, however scarce, so a face with few such sites can seem as reactive as one with many. Steps, grain boundaries, dirt, later reactions, the precursor's decomposition in the gas and the growth of nuclei are left out, so a ratio of first steps' rates isn't a film's selectivity. This method's transition states missed our check against measurements: r²SCAN+rVV10 put 18 of 19, mostly of small molecules on silicon and metals, lower against the gas than experiments do, and was off by 0.38 eV on average (76% of their mean size, or 3.7 decades in a rate at 250 °C), and rev-vdW-DF2 by 0.30 eV (59%). A second check judged r²SCAN+rVV10's mean errors by pass marks that we fixed beforehand. Its measurements are mostly of small molecules, and its desorptions mostly of weakly bound ones, near 200 K. The 55 free-energy barriers to desorption from metals were 22% off, mostly too high, which passes, but is no better than guessing one value for all (rev-vdW-DF2 was 30% off, mostly too low, and misses). Without Au and Ag r²SCAN+rVV10's error is 32%, which would miss. The 31 on bare oxides and graphite were 18% off, which passes (rev-vdW-DF2 was 29% off, and misses). The 20 prefactors of desorption were 1.5 decades off, mostly too high, which only just passes, but is no better than guessing one value for all. The 16 free-energy barriers to a first reaction on metals were 26% off, mostly too low, which misses (rev-vdW-DF2 was 26% off, mostly too low, and misses). The 14 free-energy barriers to a layer's decomposition on metals were 51% off, mostly too high, which misses, and is no better than guessing one value for all (rev-vdW-DF2 was 50% off, and misses). The worst was four times too high, in a perfect layer that left its fragments no free site, and 3 more layers gave no value. The 10 chances that a precursor reacts at a collision were 4.2 decades off, too high in 8, which misses, and is no better than guessing one value for all (rev-vdW-DF2 was 4.0 decades off, too high in 8, and misses). About half of those references are our estimates from the dose that saturates a face, whereas the calculation is for its best site. The 12 chances that H₂ or CH₄ reacts at a collision with a metal were 1.6 decades off, too high in 12, which passes (rev-vdW-DF2 was 1.0 decades off, too high in 10, and passes). The 43 full layers' densities were 27% off, which misses. On metals the outcome was right for 42 of 43 molecules that react on heating, and 18 of 27 that leave whole, which misses. Another 5 of its slowest cases hadn't ended. No rate was checked for a precursor of Mo, Ru or Hf, on a native oxide, or for any precursor on a layer.", "definitions": "Energies are electronic ones, in eV, with no zero-point term. A binding energy, a top and a reaction energy count from the surface and the molecule apart, and are negative where they lie lower. A reaction's top is its highest saddle, or what stands in for one, and its products may lie higher still. Its barrier is that top above the whole molecule's bound state, as it's given. No barrier was searched between that state and the gas or a path's start, so the desorption barrier is taken as the binding's size. A reaction's values are those of the site where its path was followed, and its product may lie lower at another. A table of the fastest reaction's rates takes each method's own fastest at each temperature. A star marks what is bound to the surface, and ·H a molecule or ligand that has taken up a hydrogen.", "rates": {"about": "Rates are by transition-state theory, from each named method's energies on r²SCAN+rVV10's structures, with a value for each temperature. The spread is the range of the methods' logarithms. rev-vdW-DF2 and optB88-vdW are close kin, so their agreement shows little. Gases are ideal, with their translation, rigid rotation, symmetry number and spin. Calculated vibrations are r²SCAN+rVV10's harmonic ones, of the whole molecule and of the surface's light atoms that it engages. A small imaginary one counts as real, and any under 50 cm⁻¹ is raised to that. Estimated vibrations come from a rule of ours, which turns a gas's rigid motions into soft vibrations and is fitted to calculated ones, so their prefactors are only typical ones. On 919 calculated states, most of them outside that fit, it misses the free energy's thermal part by 12% on average (about 13-fold in a rate at 280 °C), and by far more with bulky ligands, so it's shifted to match a like calculated state where there is one. Every site is taken to cover 0.2 nm², to match the calculated one, to ignore its neighbours and to trap each molecule that strikes it while it's empty. Desorption follows from that by detailed balance. “At once” marks a constant over kT/h, about 10¹³ s⁻¹, where this theory fails and no spread is given. A reaction's rate is how fast an unreacted site is converted for good, if that were its only reaction. A product can fall back until its by-product leaves, or until a further step uses it up, which is assumed to take a second. Only the time that a site spends unreacted is counted, so a rate can exceed that step's. A reaction with no barrier, whose product lies below the bound molecule, is taken straight from the gas, with no wait as that molecule, so its rate is an upper limit. An H atom that splits off an arriving molecule on a metal is assumed not to return. The rate includes the wait for a molecule, so it can't exceed the collisions, and methods that all reach that limit may still differ on the barrier. Tunnelling, other conformers and a weakly bound molecule's free gliding are left out, so the spread isn't the whole error. These are single steps on an ideal face, and not rates of growth.", "celsius": [150, 250, 350], "pressures_Pa": {"precursor": 10}}, "surfaces": {"Cu(111)": {"is": "bare Cu(111)", "work_function_eV": {"r²SCAN+rVV10": 4.93}}, "HfO₂": {"is": "amorphous HfO₂ with 6.7 OH per nm²", "note": "This is one patch of 1.2 nm² of one glass, whose sites differ from each other and from other patches'.", "slab's_band_edges_from_the_vacuum_eV": {"r²SCAN+rVV10": {"highest_filled": -5.69, "lowest_empty": -1.4}, "HSE06-D3(BJ)": {"highest_filled": -6.39, "lowest_empty": -1.07}}}}, "precursor_on_the_clean_surfaces": {"Cu(111)": {"cell": "0.88 nm², 64 atoms before the gas, 4×4 k-points and 510 eV", "doubts": ["Some of these results are doubtful; see the notes after them."], "whole_molecule": {"held_by": "2 bonds between its N and the face's Cu and 4 bonds between its Zr and the face's Cu", "shortest_distances_Å": {"its N to the face's Cu": 2.04, "its Zr to the face's Cu": 2.91}, "its_most_stretched_bond": "Zr–N, by 12%", "bader_charge_of_the_bound_molecule_e": 0.05, "binding_energy_eV": {"r²SCAN+rVV10": -2.07, "rev-vdW-DF2": -1.43, "optB88-vdW": -1.67, "spread": "0.64 eV (31%)"}, "vibrations": "calculated", "desorption": {"log10_prefactor_per_second_at_250_C": 22.5, "log10_rate_constant_per_second": {"r²SCAN+rVV10": [-1.3, 3.3, 6.3], "rev-vdW-DF2": [6.3, 9.4, 11.5], "optB88-vdW": [3.4, 7.1, 9.6], "spread": [7.6, 6.1, 5.2]}}}, "fastest_reaction_by_r²SCAN+rVV10_at_250_C": {"equation": "Zr(NMe₂)₄ → C₈H₂₃N₄Zr* + H*, by C–H scission", "doubts": ["Some of these results are doubtful; see the notes after them."], "sort": "scission of one of its C–H bonds", "lengths_at_its_top_Å": {"C–H, parting": 1.68}, "bader_charge_of_the_gas's_atoms_at_its_end_e": 0.09, "barrier_eV": {"r²SCAN+rVV10": 0.86, "rev-vdW-DF2": 0.75, "optB88-vdW": 0.82, "spread": "0.11 eV (13%)"}, "top_eV": {"r²SCAN+rVV10": -1.21, "rev-vdW-DF2": -0.68, "optB88-vdW": -0.86, "spread": "0.53 eV (44%)"}, "reaction_energy_eV": {"r²SCAN+rVV10": -1.49, "rev-vdW-DF2": -0.93, "optB88-vdW": -1.11, "spread": "0.56 eV (38%)"}, "vibrations": "calculated and estimated", "log10_prefactor_per_second_at_250_C": 14.3, "notes_on_the_results": {"doubts": ["By r²SCAN+rVV10 at 250 °C its H could return within a second, so its rate holds only if that H is carried off.", "On its path the molecule comes near its periodic image, so the values include that contact.", "Its reaction energy is that of a lower form of the product, to which no way was calculated."]}}, "log10_rate_of_the_fastest_reaction_per_site_per_second": {"r²SCAN+rVV10": [4.2, 4.1, 4.1], "rev-vdW-DF2": [4.1, 3.0, 1.9], "optB88-vdW": [4.2, 4.1, 3.3], "spread": [0.1, 1.1, 2.2]}, "other_reactions": [{"equation": "Zr(NMe₂)₄ → Zr(NMe₂)₃* + NMe₂*", "doubts": ["Some of these results are doubtful; see the notes after them."], "r²SCAN+rVV10": {"top_eV": -1.5, "reaction_energy_eV": -1.8}, "notes_on_the_results": {"doubts": ["At 250 °C its product mostly falls back.", "On its path the molecule comes near its periodic image, so the values include that contact.", "Its reaction energy is that of a lower form of the product, to which no way was calculated."]}}], "notes_on_the_results": {"doubts": ["The bound molecule comes within 2.7 Å of its periodic image, so its energy includes that contact."]}}}, "comparison": {"about": "These are calculated steps on ideal slabs, and no forecast of whether or where a film grows, even where the methods agree. A rule that we built on such steps called 22 of 50 published cases of selective deposition rightly (44%), where always saying “no selectivity” gets 25. What follows comes from the same states as the rates above. The precursor's uptake is how often an empty site gains it for at least a second. Where the bound molecule stays that long, every collision is assumed to count, less any that a calculated saddle before that state turns back. Otherwise it's the collisions times the chance of its likeliest reaction that leaves its central atom there. It has a range where a product can fall back or carry that atom off, or where the whole molecule, if it ignored its neighbours, would fill most sites but leaves within a second, as the further step that uses that state up takes a second or no time. Where r²SCAN+rVV10 has a by-product leave within that second, its calculated exit is the further step, and gives no range.", "log10_of_the_precursor's_uptake_on_Cu(111)_over_that_on_HfO₂": {"r²SCAN+rVV10": [0.0, 0.0, 0.0], "rev-vdW-DF2": [-0.1, -1.1, -2.2], "optB88-vdW": [0.0, -0.1, -0.9], "spread": [0.1, 1.1, 2.2]}, "at_250_C": "By r²SCAN+rVV10, on Cu(111) the precursor is taken up by reacting (Zr(NMe₂)₄ → C₈H₂₃N₄Zr* + H*, by C–H scission), at about 10^4 s⁻¹. On Cu(111) that holds only if the H that it loses doesn't return. On HfO₂ the precursor is taken up by reacting (O–H* + Zr(NMe₂)₄ → O–Zr(NMe₂)₃* + HNMe₂), at about 10^4 s⁻¹. On HfO₂ DFT didn't search for a barrier on the way to that path's start, so the rate may be too high. Its calculated uptake is within tenfold on the two by r²SCAN+rVV10 and optB88-vdW, but at least tenfold faster on HfO₂ by rev-vdW-DF2. It's over 1 s⁻¹ on both by all 3 methods."}, "run_times": {"about": "Measured hours of all the calculations that this pair draws on, most of which other records share. A card is a GPU.", "programs": ["dft", "dft", "PET-MAD-S 1.6.0", "simple-dftd3 1.7"], "r²SCAN+rVV10": {"core_hours": 599.24}, "rev-vdW-DF2": {"core_hours": 28.92}, "optB88-vdW": {"core_hours": 49.21}, "HSE06-D3(BJ)": {"core_hours": 30.7, "card_hours": 0.01}, "ωB97M-V": {"core_hours": 105.4, "card_hours": 0.01}, "searches, and other runs": {"core_hours": 231.44, "card_hours": 0.13}}}